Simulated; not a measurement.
{"property": "adsorption energy", "adsorbate": "C2H6", "adsorbate_name": "ethane", "adsorbate_formula": "C2H6", "surface": "W(110), with half a layer of O in threefold hollows (2×1)", "series": ["Adsorption of ethyl compounds, EtX, on W(110), with half a layer of O in threefold hollows (2×1), changing the head group X", "Adsorption of C2H6 on metals with adsorbed O, changing the metal, with its usual cover of O"], "definition": "The energy of the slab with one adsorbate, less those of the relaxed clean slab and the free adsorbate, so that a negative one means binding. It has no zero-point, thermal or spin–orbit term.", "method": "Plane-wave PAW DFT, with a dipole correction and Gaussian smearing of 0.2 eV, extrapolated to none. r²SCAN+rVV10 relaxed the slabs at a cutoff of 570 eV with a Γ-centred 3×3 mesh. rev-vdW-DF2 and vdW-DF2 each relaxed the lowest structure and its references again, with no search of its own (so a looser form may be lower in it) and with the slab scaled to its own lattice, at 510 eV (570 for vdW-DF2). The free adsorbate is in a box, at Γ with 0.01 eV of smearing. The DFT code's cutoffs are the middle of a smooth edge, and its single points have its search for lower electronic states. The slab's runs have no spin.", "slab": "The slab was cut from the bulk crystal, with 4 atomic layers. The lowest 2 are held at the bulk's places. Its cell has 64 W and 8 O, and one adsorbate on one side, which is 0.88 per nm².", "search": "The learned potential PET-MAD with D3 and another learned potential proposed poses from 240 starts and 48 further moves. DFT took a few steps in 10 trials, and went on to relax 4. The search was for the whole molecule, and didn't look for its reactions, whose products may lie much lower. Starts were put in contact, so a barrier may lie between the gas and a structure here.", "known_errors": "This sort of face wasn't checked against measurements. On others r²SCAN+rVV10 mostly bound small adsorbates too strongly, with mean errors of 23% for atoms, radicals and CO on bare metals, 31% for other molecules there and 41% on bare conducting compounds. Against the RPA on its own structures, on Cu, Ru, Mo and TiN, r²SCAN+rVV10 bound molecules more strongly by 0.42 eV on average (44%, in 38 cases), and atoms and radicals by 0.45 eV (12%, in 17). rev-vdW-DF2 did so by 21% and 13%. In 70 random cases, two searches that were at least as thorough as this one differed by over 0.05 eV in five (by up to 1.2 eV, or about 50%), and in a sixth only one of them found a minimum with the molecule whole. So a lower structure is missed in a few per cent or more. In 25 cases, 1.3 to 2 times the area moved the energy by 0.02 eV on average (1%), and 0.19 at most. On ten metallic faces two more held layers moved CO's and O's energies by 0.06 eV on average (2%), and by 0.13 at most.", "adsorption_energy_eV": {"r²SCAN+rVV10": -0.32, "rev-vdW-DF2": -0.26, "vdW-DF2": -0.24}, "agreement": "The 3 functionals agree on the sign. They span 0.08 eV, or 25% of r²SCAN+rVV10's value.", "in_r²SCAN+rVV10": {"geometry": {"about": "A bond here is a distance within 0.4 Å of the sum of two covalent radii, or 0.3 Å with H.", "binding": "No atom of it is within bonding distance of the surface, and it has no ordinary hydrogen bond.", "pair_that_comes_nearest_to_a_bond_ang": {"adsorbate H to surface W": 2.84}, "height_of_its_lowest_C_over_the_outermost_O_ang": 2.4, "its_most_changed_bonds_free_and_adsorbed_ang": {"C–H": [[1.091, 1.1], [1.091, 1.098], [1.091, 1.092], [1.091, 1.091]], "C–C": [[1.522, 1.518]]}, "largest_move_in_the_slab_but_for_H_ang": {"O": 0.01}, "shortest_distance_to_its_periodic_images_ang": 8.39}, "parts_of_the_energy_eV": {"straining_the_slab": 0.0, "straining_the_adsorbate": 0.01, "joining_the_two_in_those_shapes": -0.33}, "rVV10's_term_within_the_whole_eV": -0.23, "bader_charges_e": {"net_on_the_adsorbate's_atoms": -0.01}, "dipole_of_the_free_adsorbate_debye": 0.0, "work_function_clean_and_covered_eV": [5.13, 4.9], "d_band_centre_of_the_clean_site_from_the_fermi_level_eV": {"W": -0.18}, "structure": {"about": "In Å, from the slab's nearest atom, with z along the outward normal.", "cell_ang": [[10.951, 0.0, 0.0], [-3.65, 10.325, 0.0], [0.0, 0.0, 29.0]], "adsorbate": ["C -0.56 -2.32 3.62", "C -0.36 -0.82 3.59", "H -0.16 -2.76 4.54", "H -0.05 -2.81 2.79", "H -1.62 -2.60 3.55", "H 0.69 -0.55 3.58", "H -0.83 -0.34 4.45", "H -0.82 -0.38 2.70"], "nearest_atoms_of_the_slab": ["W 0.00 0.00 0.00", "O 1.44 0.83 1.19", "O -3.12 -1.76 1.19", "W 0.92 -2.58 0.00", "O -2.21 -4.34 1.19", "O 2.35 -1.76 1.19", "W -1.71 -2.69 0.05", "W -2.62 -0.11 0.05", "O -4.04 0.82 1.19", "W -0.80 -5.27 0.05"]}}, "as_the_other_functionals_relaxed_it": {"rev-vdW-DF2": {"lattice_longer_by_percent": 0.3, "distance_from_its_H_to_W_ang": 2.89}, "vdW-DF2": {"lattice_longer_by_percent": 2.7, "distance_from_its_H_to_W_ang": 3.13}}, "orbital_levels_from_the_vacuum_eV": {"about": "An empty level within 1.2 eV of the vacuum is left out.", "r²SCAN+rVV10": {"free_adsorbate": {"highest_filled": -8.42}}}, "runs_below": "They are those on the slab with its adsorbate, and any that ran out of memory. The references' had like inputs, and are left out with their warnings. The first steps were stopped after six on purpose, which the DFT code can call a failure.", "run_times": ["relaxations with a learned potential, and not DFT (80 atoms): 24 s on one shared H100.", "search for poses with the learned potential PET-MAD-S 1.6.0 and D3 (80 atoms): 712 s on 16 vCPUs (Intel Xeon).", "r²SCAN+rVV10 first steps from several poses in the DFT code, 3 runs (80 atoms): 1,518 to 5,944 s each on 8 vCPUs (AMD EPYC, Intel Xeon).", "r²SCAN+rVV10 relaxation, 4 runs (80 atoms): 183 to 3,359 s each on 8 vCPUs (AMD EPYC, Intel Xeon).", "r²SCAN+rVV10 single point, 3 runs (80 atoms): 309 to 441 s each on 16 vCPUs (AMD EPYC, Intel Xeon).", "run in the DFT code that needed more memory: 581 s on 8 vCPUs (Intel Xeon).", "rev-vdW-DF2 relaxation (80 atoms): 1,273 s on 8 vCPUs (AMD EPYC).", "rev-vdW-DF2 single point (80 atoms): 95 s on 16 vCPUs (AMD EPYC).", "vdW-DF2 relaxation (80 atoms): 2,174 s on 8 vCPUs (AMD EPYC).", "vdW-DF2 single point (80 atoms): 72 s on 16 vCPUs (AMD EPYC)."]}